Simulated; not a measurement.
{"formula": "ZnIn2Se2S2", "space_group": "C2", "property": "Bader charges", "method": {"name": "r²SCAN+rVV10, with Bader's analysis of the density", "program": "our DFT code", "known_error": "In our tests on over 100 crystals, our DFT code's and VASP's mean charges of an element differed by 0.01 e in the median, and by about 0.3 e at most, in perchlorates, where our DFT code's match a calculation with all the electrons."}, "notes": ["A Bader charge is not an oxidation state: in a salt it's usually smaller, and in an alloy it also counts how the atoms share the space.", "Our own script averages the atoms' charges, and gives any maximum of the density on a bond between two like atoms of a non-metal or metalloid to those atoms.", "The remaining notes are on the crystal's structure and ground state.", "The gap in r²SCAN+rVV10 is typically 20 to 30% too narrow, by our tests."], "structure": {"cell": {"a": 7.849, "b": 11.291, "c": 5.585, "beta": 134.44}, "sites": [["Zn", "2a", 0, 0, 0], ["In", "2a", 0, 0.503, 0], ["In", "2b", 0, 0.7586, 0.5], ["Se", "4c", 0.2104, 0.1372, 0.477], ["S", "4c", 0.2469, 0.3772, 0.9741]], "relaxed_in": "r²SCAN+rVV10", "starting_structure": "a calculated one from the Open Quantum Materials Database"}, "values": {"mean_charges_e": {"Zn": 0.88, "In": 1.22, "Se": -0.75, "S": -0.91}, "mean_basin_volumes_Å3": {"Zn": 14.1, "In": 19.7, "Se": 32.2, "S": 29.5}}, "ground_state": {"method": "r²SCAN+rVV10", "program": "our DFT code", "energy_above_hull_meV_per_atom": 20, "magnetic_order": "none"}, "run_times": {"this_property": ["Our DFT code, r²SCAN+rVV10 single point with Bader charges (7 atoms, 224 k-points): 35 s on 4 vCPUs (AMD EPYC)."]}}